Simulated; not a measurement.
{"formula": "ZnWO4", "space_group": "P2/c", "property": "relaxed structure and ground state", "method": {"name": "rVV10", "program": "VASP 6.6.1", "in_general": "The crystal is relaxed with density functional theory in VASP, a plane-wave PAW code, using rVV10, a nonlocal van der Waals functional, with spin. DFT starts from a learned potential's guess (PET-MAD or PET-OMat) where that lies near the starting structure, and from the starting structure too where the guess goes far. A few collinear magnetic orders are tried wherever a moment survives, and the relaxation keeps the starting symmetry unless such an order lowers it. All this is at 0 K, for perfectly ordered crystals, without zero-point energy, spin–orbit coupling or a Hubbard U. VASP gives the energies, forces and stresses, and our own optimiser moves the atoms and the cell, with the stress corrected for the finite cutoff."}, "structure": {"cell": {"a": 4.724, "b": 5.812, "c": 4.991, "beta": 90.55}, "sites": [["Zn", "2e", 0, 0.1808, 0.25], ["W", "2f", 0.5, 0.6827, 0.25], ["O", "4g", 0.2444, 0.1231, 0.597], ["O", "4g", 0.2824, 0.3948, 0.0632]], "relaxed_in": "rVV10", "starting_structure": "a measured one from the Crystallography Open Database", "before_relaxation": {"space_group": "P2/c", "cell": {"a": 4.699, "b": 5.729, "c": 4.937, "beta": 90.61}, "sites": [["Zn", "2e", 0, 0.184, 0.25], ["W", "2f", 0.5, 0.6826, 0.25], ["O", "4g", 0.2435, 0.1223, 0.6004], ["O", "4g", 0.2831, 0.3949, 0.0637]]}}, "values": {"volume_Å3_per_atom": 11.42, "density_g_per_cm3": 7.59, "formation_energy_eV_per_atom": -2.123, "band_gap_eV": 2.79, "least_direct_gap_eV": 2.79, "magnetic_order": "none"}, "measured": ["Measured at 293 K: a = 4.699 Å, b = 5.729 Å, c = 4.937 Å and β = 90.61° (Acta Chemica Scandinavica, 1999; COD 1520641). The relaxed volume is 3.1% larger. In the measured cell, the relaxed fractional coordinates put every atom within 0.02 Å of its measured place."], "notes_on_the_results": {"notes": ["Relaxed ZnWO₄: space group P2/c, 12 atoms in the primitive cell, 11.42 Å³ per atom, 7.59 g/cm³", "Neighbours: Zn has 6 O (2 at 2.05, 2 at 2.10 and 2 at 2.25 Å) [ZnO₆ octahedron, angles 76 to 105°]. W has 6 O (2 at 1.82, 2 at 1.93 and 2 at 2.17 Å) [WO₆ octahedron, uneven bonds, angles 74 to 103°]. O1 has 1 W at 1.82 Å and 2 Zn at 2.10 and 2.25 Å. O2 has 2 W at 1.93 and 2.17 Å and 1 Zn at 2.05 Å. The shortest Zn–Zn distance is 3.26 Å, W–W 3.28 Å and Zn–W 3.51 Å.", "Formation energy: −2.123 eV per atom, from hcp Zn (space group P6_3/mmc), bcc W (space group Im-3m) and O₂ molecules.", "Magnetism: no moments survive from a start with parallel spins.", "Band gap (rVV10): 2.79 eV, direct, at the zone-boundary point k = (0, 0.5, 0). The valence bands are as high at a point near k = (0, 0.17, 0.29), to within 0.01 eV. Here k is in the reciprocal axes of the conventional cell."]}, "run_times": {"this_calculation": ["VASP, rVV10 single point, 2 runs (12 atoms): 92 s (36 k-points, spin-polarised, light settings) and 2.3 min (144 k-points) on 16 vCPUs (AMD EPYC).", "The learned potential PET-OMat, finite-difference Hessian to precondition DFT's relaxation (12 atoms): 10 s on 4 vCPUs (AMD EPYC).", "VASP, rVV10 relaxation (12 atoms, 36 k-points, 3 steps): 96 s on 16 vCPUs (AMD EPYC).", "VASP, rVV10 single point with band energies (12 atoms, 72 k-points, bands at 199 k-points): 3.8 min on 16 vCPUs (AMD EPYC).", "Together these used 2.5 vCPU-hours."]}}